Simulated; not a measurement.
{"formula": "K3LiU3S8", "space_group": "R-3m", "property": "refractive index and optical absorption", "method": {"name": "r²SCAN+rVV10 by independent particles, moved to HSE06's gap, without excitons, local fields, phonons or spin–orbit coupling", "program": "dft", "known_error": "We have no test on magnets, and in our tests on 54 other crystals with direct gaps over 1.2 eV, it missed the refractive index measured below the gap by 3% on average."}, "notes": ["Spin–orbit coupling, which is left out, splits a partly filled f shell, and may change the gap and this spectrum markedly.", "The onsets share the error of HSE06's gap. We have no test on such magnets, and in our tests on four magnetic dioxides of actinides HSE06 missed the measured gap by 0.3 eV on average.", "Coordinates of k are in the reciprocal axes of the conventional cell.", "The remaining notes are on the crystal's structure and ground state.", "A partly filled 5f shell has several states in r²SCAN, and a calculation can end in one that is up to 0.1 eV per atom above the lowest, with another gap and another ranking of the magnetic orders.", "The ground state's moments on uranium are the spins alone, without the orbital moments that spin–orbit coupling brings. The real moments on uranium, and their order, may be quite different, or they may vanish.", "r²SCAN puts the filled 5f levels of uranium too high and the empty ones too low, so the real gap may be much wider than r²SCAN's.", "r²SCAN+rVV10 can choose the wrong magnetic order, or give one to a crystal that really has none."], "caution": "Some of these results are doubtful; see the notes after them.", "structure": {"cell": {"a": 8.027, "c": 21.756}, "sites": [["K", "9d", 0.5, 0, 0.5], ["Li", "3a", 0, 0, 0], ["U", "9e", 0.5, 0, 0], ["S", "6c", 0, 0, 0.2642], ["S", "18h", 0.1609, 0.8391, 0.6013]], "relaxed_in": "r²SCAN+rVV10", "starting_structure": "a calculated one from the Alexandria database"}, "values": {"refractive_index_at_long_wavelengths": 2.29, "electronic_permittivity": 5.26, "refractive_index_at_589_nm": 2.69, "refractive_index_at_589_nm_by_polarisation": {"across c": 2.95, "along c": 2.06}, "birefringence_at_long_wavelengths": 0.425, "birefringence_at_589_nm": 0.884, "abbe_number": null, "onset_of_direct_absorption_at_1_per_μm_eV": 2.38, "onset_above_band_gap_eV": 0.05, "onset_of_direct_absorption_at_10_per_μm_eV": 2.44, "direct_absorption_at_589_nm_per_μm": 0, "efficiency_of_an_ideal_solar_cell_0.5_μm_thick_by_direct_absorption_percent": 14.3}, "ground_state": {"method": "r²SCAN+rVV10", "program": "dft", "energy_above_hull_meV_per_atom": 33, "magnetic_order": "ferromagnetic", "kind_of_order_is_decided_in_this_method": false}, "notes_on_the_results": {"notes": ["Every transition is moved up by 1.77 eV, which makes the least direct gap 2.38 eV, as in HSE06. The band gap in HSE06 is 2.34 eV, and without phonons nothing is absorbed between the two.", "The transition across r²SCAN+rVV10's least direct gap, at a point near k = (0.2, 0.4, 1), is forbidden or nearly so: its Kane energy 2|p|²/m is under 0.01 eV. No transition at that point up to 3.0 eV higher has a mean Kane energy of 1 eV. But absorption is strong just above that gap, so the transition across the least direct gap doesn't describe the edge.", "Some polarisation reaches 1 per μm at 2.38 eV, and at 2.94 eV all of them do, a spread of 0.55 eV. By axis, it is first reached at 2.38 eV across c and 2.94 eV along c.", "Up to 9 eV, the mean ε₂, smoothed by 0.1 eV, has peaks of 8.6 at 2.6 eV, 1.6 at 4.3 eV and 6.1 at 5.6 eV.", "The mean index rises by 1.2251 from 656 to 486 nm, for an Abbe number of 1.4, which doesn't count, since the crystal absorbs at or near those wavelengths.", "Sunlight (AM1.5G) offers 8.4 mA/cm² above the band gap of 2.34 eV, of which a film 500 nm thick on a mirror, with no reflection at its front, absorbs 7.6. With only the radiative loss of a perfect absorber with that gap, a film's efficiency would be 14.3%. That is as uncertain as the absorption near the edge.", "The shift exceeds the gap that it corrects, so the strength of the absorption near the edge is uncertain. Where that absorption is strong, the index is uncertain too, even at long wavelengths. In a magnet one shift for all transitions is crude, and those within an ion's own shell, which colour many such crystals, are missing. With uranium, spin–orbit coupling could lower the edge by anything from almost nothing to about 1.2 eV, and no value from this spectrum is corrected for that. If p, d or f levels of uranium form a band edge, spin–orbit coupling mixes them, which can brighten a weak or forbidden transition, though not one that parity forbids, and can shrink the spread between polarisations. r²SCAN+rVV10 misplaces the f levels of uranium, so the transitions from or to them are unreliable.", "The remaining notes are on the crystal's structure and ground state.", "The magnetic order is undecided, since the lowest states are too close to rank with confidence."]}, "run_times": {"this_property": ["HSE06 single point with band energies, 2 runs (15 atoms, 25 k-points, bands at 4 k-points, spin-polarised): 4.8 to 6.7 min each on 16 vCPUs.", "PBEsol+U single point, 2 runs (15 atoms, 2×2×2 k-mesh, spin-polarised): 17 to 86 s each on 4 vCPUs (Intel Xeon).", "PBEsol+U search for the lowest filling of the orbitals (15 atoms, 2×2×2 k-mesh, spin-polarised, light settings): 6.0 min on 4 vCPUs (Intel Xeon).", "r²SCAN+rVV10 single point with independent-particle optics, 2 runs (15 atoms, 100 k-points, spin-polarised): 79 s (1 k-point for the optics, 60 empty bands) and 3.7 min (109 empty bands, k·p interpolation between the k-points) on 16 vCPUs.", "Together these used 4.9 vCPU-hours."]}}